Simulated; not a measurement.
{"formula": "Hf2AsSe2", "space_group": "R-3m", "property": "one free layer's structure and bands, and the energy to peel it off the crystal", "method": {"name": "r²SCAN+rVV10", "program": "dft", "known_error": "In our tests its exfoliation energies lay within the wide scatter of measurements for three crystals and 35% under the one measurement for a fourth, and of gapless layers only graphene has been compared, whose work function it put 0.3 eV too low."}, "notes": ["The layer's values leave out spin–orbit coupling.", "The shortest contact between the crystal's layers is Se–Se.", "The layer was relaxed with about 14 Å of vacuum between its images, keeping its symmetry, and wasn't tested for distortions or unstable vibrations. Its cell is converged to about 0.3% by its stress, with any steps made between relaxations in fixed cells.", "The space group and the ground state are the bulk crystal's, as are the sizes of the errors in the later notes, though their warnings about the method hold for the layer too."], "structure": {"free_layer": {"layer_group_in_its_standard_setting": "p-3m1", "cell": {"a": 3.758, "b": 3.758, "gamma": 120.0}, "columns": ["element", "x", "y", "height_Å"], "atoms": [["Hf", 0.6667, 0.3333, -1.588], ["Hf", 0.3333, 0.6667, 1.588], ["As", 0.0, 0.0, 0.0], ["Se", 0.3333, 0.6667, -3.139], ["Se", 0.6667, 0.3333, 3.139]], "relaxed_in": "r²SCAN+rVV10"}, "bulk_crystal": {"cell": {"a": 3.758, "c": 27.956}, "sites": [["Hf", "6c", 0, 0, 0.3901], ["As", "3a", 0, 0, 0], ["Se", "6c", 0, 0, 0.2211]], "relaxed_in": "r²SCAN+rVV10", "starting_structure": "a calculated one from the Alexandria database"}}, "values": {"exfoliation_energy_meV_per_Å2": 21.2, "exfoliation_energy_meV_per_atom": 52, "layer_band_gap_eV": 0.0, "layer_states_at_fermi_level_per_eV_per_atom": 0.27, "layer_work_function_eV": 5.0, "layer_magnetic_order": "none", "layer_thickness_between_outermost_nuclei_Å": 6.28, "layer_strain_when_freed_percent": 0.0, "layer_spacing_in_the_crystal_Å": 9.32, "shortest_contact_between_layers_Å": 3.74}, "ground_state": {"method": "r²SCAN+rVV10", "program": "dft", "energy_above_hull_meV_per_atom": 25, "magnetic_order": "none"}, "run_times": {"this_property": ["r²SCAN+rVV10 single point, 8 runs (5 atoms): from 13 s (225 k-points, cell with vacuum) to 47 s (1,575 k-points) on 4 vCPUs (AMD EPYC), summing to 3.3 min.", "r²SCAN+rVV10 single point (5 atoms, 1,575 k-points): 23 s on 16 vCPUs (AMD EPYC).", "r²SCAN+rVV10 relaxation in a fixed cell, 2 runs (5 atoms, 225 k-points, cell with vacuum): 7 s (4 steps) and 9 s (3 steps) on 16 vCPUs (AMD EPYC).", "r²SCAN+rVV10 single point with band energies (5 atoms, 225 k-points, bands at 115 k-points, cell with vacuum): 8 s on 16 vCPUs (AMD EPYC).", "Together these used 26 vCPU-minutes."]}}